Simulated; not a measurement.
{"formula": "Eu2CdZn", "space_group": "P4/mmm", "property": "plasma frequency and Fermi velocity", "method": {"name": "r²SCAN", "program": "The DFT code and BoltzTraP2 26.3.1", "known_error": "In our tests on 28 metals, its plasma frequencies missed the measured ones by 13% in the median and were mostly too high, most of all in the magnets Fe and FeSn, at 1.7 and 2.6 times the measured."}, "notes": ["BoltzTraP2 interpolated the bands from 585 irreducible k-points. The sums over the Fermi surface are at 300 K, without spin–orbit coupling. The plasma frequency is Drude's, unscreened. All electrons are taken to have one mean free path λ, which isn't calculated. Correlations that make electrons heavier are left out.", "These are the figures of the magnetic order that is given, and can change much with that order.", "The remaining notes are on the crystal's structure and ground state.", "r²SCAN puts Eu's filled 4f levels too high, which narrows the gap of a compound of divalent Eu or closes it, and its volume can be 5% too small.", "r²SCAN can choose the wrong magnetic order in a metal."], "caution": "The crystal's structure or ground state is in some doubt; see the notes after the results.", "structure": {"cell": {"a": 3.817, "c": 7.606}, "sites": [["Eu", "2g", 0, 0, 0.2648], ["Cd", "1c", 0.5, 0.5, 0], ["Zn", "1d", 0.5, 0.5, 0.5]], "relaxed_in": "r²SCAN", "starting_structure": "a calculated one from the Alexandria database"}, "values": {"plasma_frequency_eV": 3.22, "rms_fermi_velocity_1e5_m_per_s": 4.07, "resistivity_times_mean_free_path_1e-16_ohm_m2": 20.5, "lowest_plasma_frequency_eV": 3.19, "highest_plasma_frequency_eV": 3.27, "resistivity_times_mean_free_path_along_best_axis_1e-16_ohm_m2": 17.4, "resistivity_times_mean_free_path_along_worst_axis_1e-16_ohm_m2": 22.5}, "ground_state": {"method": "r²SCAN", "program": "dft", "energy_above_hull_meV_per_atom": 2, "magnetic_order": "antiferromagnetic"}, "notes_on_the_results": {"notes": ["The plasma frequency is 3.19 eV in the ab plane and 3.27 along c, with a root mean square of 3.22. On their own k-mesh, these sums have 0.66 states per eV and atom at the Fermi level.", "The resistivity times λ is 22.5 × 10⁻¹⁶ Ω m² in the ab plane and 17.4 along c, with a harmonic mean of 20.5.", "The remaining notes are on the crystal's structure and ground state.", "Learned potentials relaxed some other structures of this formula and put them higher, and DFT didn't calculate them, so one may still be lower."]}, "run_times": {"this_property": ["r²SCAN single point with band energies, 7 runs (8 atoms, 392 k-points, spin-polarised): from 14 s (bands at 48 k-points) to 44 s (bands at 320 k-points) on 16 vCPUs (Intel Xeon), summing to 3.3 min.", "BoltzTraP2, band interpolation and Boltzmann transport, 4 runs (8 atoms, 32 bands): from 9 s (48 irreducible k-points) to 17 s (245 irreducible k-points) on 4 vCPUs (AMD EPYC), summing to 55 s.", "Together these used 57 vCPU-minutes."]}}